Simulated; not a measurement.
{"material": "amorphous Al₅₁Ti₃₆Hf₁₃ oxide", "family": "amorphous high-κ oxides", "design": {"base": "Al", "second": "Hf", "second_percent": 13, "third": "Ti", "third_percent": 36, "fourth": null, "fourth_percent": 0, "nitrogen": 0}, "nominal_atomic_percent": {"Al": 18.58, "Hf": 4.74, "O": 63.57, "Ti": 13.11}, "method": "One cell of this glass, which learned potentials quenched from the melt and DFT then relaxed. One cell's values scatter about the glass's. Springs kept the hot anions from pairing. So fast a quench leaves more disorder than a real glass has, and the composition may really crystallise or unmix. VASP then calculated the cells in r²SCAN+rVV10 at one k-point, without spin. A cell counts as relaxed if no force is over 0.15 eV/Å. A learned potential proposes how the ions follow a strain or a field, and directions in which it slides are pinned. That can leave one cell's modulus a fifth too high. The moduli are Voigt's averages, an upper bound. Neighbours are counted within 1.32 times the cation's usual distance to its three nearest anions, and their means are over the cations. The mean bond length averages each kind of bond's median. The formation energy is from the elements' crystals and molecules, whose runs had their own cutoff and k-meshes, with no correction. The electrons' responses are plain r²SCAN's. The spectrum is of independent electrons on a finer mesh, with the empty bands raised by HSE06's shift. Tauc's line is fitted where α is 30,000 to 200,000 per cm, and no gap is given where it ends well below the cells' lowest transitions. The index is at 633 nm, from ε∞ in a finite field, with that spectrum's dispersion.", "check_against_measurements": {"summary": "Against measurements on dense films and bulk glasses of oxides and oxynitrides, this method's mean error, and its root-mean-square error in a change, were: density 1% low and 5% (45 cases); Young's modulus 18% low and 21% (29 cases); index 1% high and 3% (34 cases); dielectric constant κ 3% low and 37% (76 cases); Tauc gap 13% low and 23% (31 cases, and 1 with no value). Over amorphous materials of all sorts, they were 1% high and 2% for 50 bond lengths, and 1% high and 13% for 53 coordination numbers. No formation energy or thermal conductivity was compared.", "properties": {"density": {"bar": "met", "least_change_taken_as_resolved": "12%"}, "Young's modulus": {"bar": "missed, with an error in a change of 21% (23% among films), against a bar of 11% and 64% for predicting no change", "least_change_taken_as_resolved": "26%"}, "refractive index": {"bar": "missed, with an error in a change of 4.1% among films, against a bar of 3.5% and 19% for predicting no change", "least_change_taken_as_resolved": "7%"}, "dielectric constant κ": {"bar": "missed, with an error in a change of 37% (45% among films), against a bar of 15% and 90% for predicting no change", "least_change_taken_as_resolved": "57%"}, "Tauc gap": {"bar": "missed, with an error in a change of 23%, against a bar of 9% and 39% for predicting no change", "least_change_taken_as_resolved": "26%"}, "mean bond length": {"bar": "missed, with an error in a change of 2.7% among films, against a bar of 2% and 22% for predicting no change", "least_change_taken_as_resolved": "4%"}, "mean coordination number": {"bar": "missed, with an error in a change of 13% (15% among films), against a bar of 10% and 69% for predicting no change", "least_change_taken_as_resolved": "17%"}}}, "atoms_in_the_cell": {"Al": 18, "Hf": 5, "O": 63, "Ti": 13}, "density_g_per_cm3": 4.496, "youngs_modulus_gpa": 148.933, "mean_coordination": 5.25, "mean_bond_length_angstrom": 1.916, "formation_energy_ev_per_atom": -3.316, "static_dielectric_constant": 15.318, "refractive_index": 2.024, "tauc_gap_ev": 4.224, "bulk_modulus_gpa": 129.104, "shear_modulus_gpa": 56.943, "electronic_dielectric_constant": 3.938, "hse06_gap_between_levels_at_gamma_ev": 3.895, "failures": [], "structure_from_the_learned_potential": {"cubic_cell_side_angstrom": 10.363, "positions_angstrom": {"Al": [[9.663, 2.554, 9.265], [3.89, 0.494, 1.241], [6.643, 1.646, 0.766], [3.432, 0.335, 4.235], [8.87, 5.221, 0.16], [7.146, 7.169, 2.852], [1.361, 1.545, 5.705], [1.746, 3.875, 7.85], [5.201, 9.587, 8.043], [0.738, 0.746, 0.956], [0.218, 3.684, 1.811], [8.746, 5.172, 4.143], [1.837, 5.605, 0.322], [5.737, 4.779, 8.041], [6.379, 3.837, 3.253], [4.382, 2.722, 9.238], [8.429, 2.097, 4.68], [9.044, 4.924, 7.448]], "Hf": [[2.873, 8.461, 10.027], [10.319, 7.636, 2.067], [3.832, 7.404, 2.591], [6.575, 10.239, 3.107], [7.321, 7.545, 8.178]], "O": [[0.499, 1.431, 9.752], [7.7, 6.756, 6.381], [5.058, 3.114, 7.407], [0.375, 1.885, 2.237], [2.795, 5.046, 6.617], [3.99, 2.222, 0.588], [2.317, 0.189, 0.457], [8.324, 0.559, 3.712], [1.169, 9.236, 9.01], [5.213, 3.429, 4.643], [4.935, 4.331, 2.091], [9.081, 7.822, 0.39], [5.695, 6.93, 1.822], [5.68, 0.221, 1.286], [10.086, 1.634, 4.937], [0.073, 4.452, 3.453], [7.174, 2.068, 5.879], [1.994, 3.992, 1.317], [8.139, 0.666, 0.495], [8.553, 1.596, 8.337], [5.72, 0.693, 7.263], [1.789, 7.286, 2.846], [5.759, 8.292, 6.932], [3.44, 6.423, 0.769], [8.092, 3.554, 3.797], [2.722, 2.479, 8.537], [6.105, 2.097, 9.524], [10.247, 3.787, 8.161], [3.402, 1.363, 2.774], [8.87, 6.646, 3.064], [3.695, 10.063, 8.803], [2.743, 4.177, 3.972], [10.272, 8.755, 4.048], [6.415, 8.314, 4.099], [8.819, 6.049, 8.898], [4.371, 6.43, 4.397], [1.594, 0.178, 4.44], [5.251, 0.48, 4.48], [3.872, 8.985, 1.373], [1.319, 3.26, 6.144], [6.124, 6.281, 9.126], [1.389, 6.508, 5.23], [9.538, 4.974, 5.742], [0.058, 9.734, 1.799], [5.346, 5.588, 6.512], [6.529, 2.245, 2.394], [3.412, 8.926, 3.957], [7.517, 8.77, 1.963], [7.441, 4.091, 7.827], [1.125, 0.712, 7.2], [4.769, 4.404, 9.552], [8.734, 8.922, 8.666], [9.322, 3.462, 0.385], [0.028, 5.52, 1.095], [7.264, 5.127, 0.892], [1.201, 7.399, 0.219], [3.414, 7.406, 8.454], [6.316, 9.035, 9.374], [0.44, 6.957, 7.693], [3.293, 1.501, 5.647], [1.931, 5.171, 9.014], [2.302, 8.496, 6.34], [6.87, 5.653, 3.959]], "Ti": [[7.03, 2.155, 7.787], [7.795, 9.324, 0.178], [1.7, 8.322, 4.667], [6.109, 7.044, 5.515], [3.466, 3.223, 2.148], [5.11, 1.86, 5.863], [1.117, 4.697, 4.951], [10.241, 0.215, 3.566], [2.196, 6.838, 7.226], [4.074, 4.845, 5.221], [5.546, 5.586, 0.497], [1.965, 0.69, 8.693], [10.267, 7.94, 9.123]]}}, "structure_relaxed_by_dft": {"cubic_cell_side_angstrom": 10.357, "positions_angstrom": {"Al": [[9.657, 2.551, 9.262], [3.89, 0.497, 1.248], [6.647, 1.647, 0.766], [3.424, 0.339, 4.234], [8.868, 5.232, 0.158], [7.142, 7.154, 2.835], [1.361, 1.544, 5.705], [1.748, 3.876, 7.85], [5.193, 9.57, 8.041], [0.746, 0.747, 0.962], [0.21, 3.683, 1.814], [8.737, 5.168, 4.143], [1.831, 5.599, 0.33], [5.732, 4.771, 8.033], [6.366, 3.851, 3.25], [4.375, 2.716, 9.235], [8.418, 2.094, 4.677], [9.032, 4.905, 7.444]], "Hf": [[2.875, 8.457, 10.038], [10.312, 7.632, 2.068], [3.838, 7.397, 2.598], [6.575, 10.203, 3.105], [7.326, 7.536, 8.159]], "O": [[0.506, 1.437, 9.755], [7.696, 6.747, 6.363], [5.057, 3.113, 7.405], [0.365, 1.882, 2.241], [2.793, 5.042, 6.62], [3.979, 2.224, 0.59], [2.32, 0.18, 0.463], [8.314, 0.564, 3.704], [1.173, 9.236, 9.016], [5.212, 3.427, 4.645], [4.91, 4.359, 2.103], [9.084, 7.804, 0.382], [5.693, 6.942, 1.806], [5.679, 0.23, 1.303], [10.077, 1.637, 4.939], [0.064, 4.448, 3.45], [7.163, 2.054, 5.876], [1.984, 3.992, 1.324], [8.136, 0.657, 0.505], [8.551, 1.591, 8.33], [5.707, 0.684, 7.261], [1.795, 7.279, 2.846], [5.756, 8.291, 6.913], [3.439, 6.419, 0.77], [8.079, 3.554, 3.807], [2.723, 2.474, 8.529], [6.095, 2.08, 9.518], [10.243, 3.779, 8.155], [3.395, 1.368, 2.776], [8.865, 6.64, 3.071], [3.696, 10.061, 8.806], [2.733, 4.16, 3.975], [10.269, 8.75, 4.036], [6.38, 8.3, 4.07], [8.818, 6.045, 8.881], [4.353, 6.428, 4.403], [1.589, 0.187, 4.437], [5.248, 0.483, 4.469], [3.882, 8.985, 1.38], [1.318, 3.258, 6.146], [6.125, 6.278, 9.11], [1.39, 6.5, 5.22], [9.529, 4.972, 5.744], [0.067, 9.726, 1.796], [5.348, 5.587, 6.504], [6.516, 2.289, 2.365], [3.405, 8.929, 3.951], [7.539, 8.754, 1.962], [7.434, 4.082, 7.831], [1.113, 0.705, 7.196], [4.776, 4.397, 9.551], [8.736, 8.907, 8.656], [9.315, 3.467, 0.383], [0.028, 5.524, 1.098], [7.266, 5.16, 0.898], [1.205, 7.396, 0.227], [3.434, 7.41, 8.455], [6.321, 9.023, 9.359], [0.461, 6.962, 7.686], [3.289, 1.5, 5.645], [1.929, 5.162, 9.02], [2.326, 8.483, 6.327], [6.852, 5.65, 3.948]], "Ti": [[7.023, 2.144, 7.786], [7.806, 9.309, 0.171], [1.694, 8.31, 4.65], [6.099, 7.037, 5.51], [3.461, 3.223, 2.152], [5.113, 1.843, 5.855], [1.104, 4.689, 4.948], [10.228, 0.227, 3.563], [2.219, 6.846, 7.222], [4.067, 4.833, 5.219], [5.537, 5.595, 0.485], [1.961, 0.687, 8.686], [10.276, 7.934, 9.118]]}}, "run_times": ["melt and quench on the learned potential PET-MAD-S 1.6 (with VASP's single points, to correct its pressure), 6 runs (96 to 101 atoms): 5,186 to 7,760 s each on 4 vCPUs (AMD EPYC, Intel Xeon).", "r²SCAN+rVV10 relaxation in VASP, 6 runs (96 to 101 atoms): 237 to 1,287 s each on 16 vCPUs (AMD EPYC, Intel Xeon).", "r²SCAN response to a field in VASP, 4 runs (99 to 101 atoms): 1,032 to 1,773 s each on 16 vCPUs (AMD EPYC, Intel Xeon).", "r²SCAN+rVV10 force constants in VASP, 4 runs (99 to 101 atoms): 838 to 1,122 s each on 16 vCPUs (AMD EPYC, Intel Xeon).", "r²SCAN+rVV10 elastic constants in VASP, 6 runs (96 to 101 atoms): 848 to 3,186 s each on 16 vCPUs (AMD EPYC, Intel Xeon).", "HSE06 levels in VASP, 4 runs (99 to 101 atoms): 119 to 314 s each on 16 vCPUs (AMD EPYC).", "r²SCAN optical spectrum in VASP, 4 runs (99 to 101 atoms): 516 to 871 s each on 16 vCPUs (AMD EPYC, Intel Xeon)."]}